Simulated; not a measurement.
{"formula": "Ag6MnF12", "space_group": "R-3", "property": "relaxed structure and formation energy", "method": {"name": "r²SCAN+U (U = 1.7 eV on Mn)", "program": "dft", "known_error": "On oxides and halides with a U in our tests, it missed measured formation enthalpies by 0.03 eV per atom and volumes by 1% on average. Its competing phases and elements may have used any of our builds. Put on one zero, their energies agreed within 0.13 meV per atom in nine of ten, but about one magnetic run in fifty ended in another state."}, "notes": ["A learned potential took the relaxation's first steps, and DFT finished it. No distortion of lower symmetry was looked for, except any that an order of spins or orbitals brings, so the crystal may be unstable against one.", "The hull is built from a list of measured and predicted phases of these elements, in the same method. Most of those were relaxed by a learned potential and then loosely by DFT, which in a few left the potential's cell as it was.", "The energies of the metals with a U, and of O₂, F₂ and Cl₂, each have a shift that is fitted to measured formation enthalpies.", "In our tests on fluorides of Cr and Co, the method favoured the metal's higher valence by about 0.2 eV per metal atom, which bears on the energy above the hull.", "The states at the Fermi level are averaged over about 0.1 eV.", "A label such as F1 counts that element's sites, in the structure's order.", "The formation energy is relative to fcc Ag, Mn's fitted energy and F₂'s fitted energy.", "Our list of phases has no other structure of this formula, so none was compared.", "r²SCAN+U can choose the wrong magnetic order, or give one to a crystal that really has none."], "caution": "Some of these results are doubtful; see the notes after them.", "structure": {"cell": {"a": 10.016, "c": 9.534}, "sites": [["Ag", "18f", 0.0436, 0.2476, 0.6531], ["Mn", "3a", 0, 0, 0], ["F", "18f", 0.0224, 0.2342, 0.4001], ["F", "18f", 0.0562, 0.1707, 0.8917]], "relaxed_in": "r²SCAN+U (U = 1.7 eV on Mn)", "before_relaxation": {"source": "a calculated one from the Alexandria database", "space_group": "R-3", "cell": {"a": 10.335, "c": 9.511}, "sites": [["Ag", "18f", 0.0448, 0.2474, 0.6542], ["Mn", "3a", 0, 0, 0], ["F", "18f", 0.018, 0.2366, 0.403], ["F", "18f", 0.0493, 0.1689, 0.8873]]}}, "values": {"formation_energy_eV_per_atom": -1.621, "energy_above_hull_meV_per_atom": 7, "band_gap_eV": 0.0, "states_at_fermi_level_per_eV_per_atom": 0.4, "unenhanced_sommerfeld_coefficient_mJ_per_K2_per_mol_of_atoms": 0.95, "density_g_per_cm3": 5.59, "volume_Å3_per_atom": 14.53, "magnetic_order": "ferromagnetic", "kind_of_order_is_decided_in_this_method": true, "net_moment_μB_per_formula_unit": 1.0, "dimensions_of_bonding": 3, "is_polar": false, "nearest_neighbours_Å": {"Mn–F": 1.83, "Ag–F": 2.17}, "neighbours": {"Ag": "7 F at 2.17 to 2.81 Å", "Mn": "6 F at 1.83 Å [MnF₆ octahedron]", "F1": "4 Ag at 2.17 to 2.47 Å", "F2": "1 Mn at 1.83 Å and 3 Ag (1 at 2.42, 1 at 2.68 and 1 at 2.81 Å)"}, "shortest_distances_of_other_pairs_Å": {"Ag–Ag": 3.69, "Ag–Mn": 3.73}, "lowest_mixture_of_other_formulas": [{"formula": "Ag3MnF8", "space_group": "R-3", "share_of_atoms": 0.632, "formation_energy_eV_per_atom": -1.847, "structure_is_by_analogy": true}, {"formula": "Ag3F4", "space_group": "I-42d", "share_of_atoms": 0.368, "formation_energy_eV_per_atom": -1.253, "structure_is_by_analogy": true}], "energy_above_that_mixture_meV_per_atom": 7}, "notes_on_the_results": {"notes": ["Through its 7 F, Ag shares edges with 8 Ag and 1 Mn, and corners with 2 Ag and 1 Mn. Through its 6 F, Mn shares edges with 6 Ag, and corners with 6 Ag.", "The relaxed crystal is itself among the listed phases, one from Alexandria.", "Occupations of the d shells' natural orbitals, out of 1 for each spin, with U = 1.7 eV on Mn: Mn, majority 0.99 × 3, 0.45 × 2 and minority 0.28 × 2, 0.12 × 3.", "The electrons with a U may settle in several states, and this is the lowest that a search found in this cell.", "Its Fermi level lies about 0.3 eV below a gap of about 0.9 eV, with 2 holes between them for every 19 atoms.", "The crystal comes out as a metal with its U, which suits insulators: a U favours moments, and an order of charges or orbitals that would open a gap can be missed."]}, "run_times": {"relaxation_and_ground_state": ["The learned potential PET-OMat, first guess at the structure, which DFT may not use (19 atoms): 11 s on 4 vCPUs (AMD EPYC).", "r²SCAN+U single point, 13 runs (19 atoms): from 9 s (3×3×3 k-mesh, spin-polarised, light settings) to 71 s (54 k-points, spin-polarised) on 4 vCPUs (AMD EPYC), summing to 6.3 min.", "r²SCAN+U single point, 36 runs (spin-polarised): from 8 s (19 atoms, 128 k-points, light settings) to 48 s (19 atoms, 5×5×5 k-mesh, light settings) on 16 vCPUs (AMD EPYC), summing to 14 min.", "r²SCAN+U search for the lowest filling of the orbitals, 2 runs (19 atoms, 3×3×3 k-mesh, spin-polarised, light settings): 21 to 37 s each on 4 vCPUs (AMD EPYC).", "r²SCAN+U relaxation, 2 runs (spin-polarised): 39 s (19 atoms, 160 k-points, 7 steps) and 70 s (38 atoms, 162 k-points, 5 steps) on 16 vCPUs (AMD EPYC).", "r²SCAN+U single point with band energies, 2 runs (19 atoms, 324 k-points, spin-polarised): 14 s (bands at 3 k-points) and 41 s (bands at 156 k-points) on 16 vCPUs (AMD EPYC).", "Together these used 5.0 vCPU-hours."]}}